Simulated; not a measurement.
{"formula": "BaNiRh2", "space_group": "R3m", "property": "Bader charges", "method": {"name": "r²SCAN, with Bader's analysis of the density", "program": "our DFT code", "known_error": "In our tests on over 100 crystals, our DFT code's and VASP's mean charges of an element differed by 0.01 e in the median, and by about 0.3 e at most, in perchlorates, where our DFT code's match a calculation with all the electrons."}, "notes": ["A Bader charge is not an oxidation state: in a salt it's usually smaller, and in an alloy it also counts how the atoms share the space.", "Our own script averages the atoms' charges, and gives any maximum of the density on a bond between two like atoms of a non-metal or metalloid to those atoms.", "Electrons between the atoms, as in an electride, count as an atom's unless the density has a maximum there.", "The remaining notes are on the crystal's structure and ground state.", "r²SCAN can give a metal moments that are too large, or that the real one lacks, and can choose the wrong order."], "caution": "The crystal's structure or ground state is in some doubt; see the notes after the results.", "values": {"mean_charges_e": {"Ba": 1.26, "Ni": -0.18, "Rh": -0.54}, "mean_basin_volumes_Å3": {"Ba": 28.4, "Ni": 16.2, "Rh": 22.2}}, "structure": {"cell": {"a": 4.328, "c": 16.472}, "sites": [["Ba", "3a", 0, 0, 0], ["Ni", "3a", 0, 0, 0.1809], ["Rh", "3a", 0, 0, 0.497], ["Rh", "3a", 0, 0, 0.8175]], "relaxed_in": "r²SCAN", "starting_structure": "a calculated one from the Alexandria database"}, "ground_state": {"method": "r²SCAN", "program": "our DFT code", "energy_above_hull_meV_per_atom": 52, "magnetic_order": "antiferromagnetic", "kind_of_order_is_decided_in_this_method": false}, "notes_on_the_results": {"notes": ["The remaining notes are on the crystal's structure and ground state.", "The magnetic order is undecided, since the lowest states are too close to rank with confidence.", "The ground state leaves out spin–orbit coupling, which is strong on Rh, and can change or remove the moments, and with them the order and any gap."]}, "run_times": {"this_property": ["Our DFT code, r²SCAN single point with Bader charges (8 atoms, 1,352 k-points, spin-polarised): 62 s on 16 vCPUs (AMD EPYC)."]}}